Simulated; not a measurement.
{"formula": "Pd2Sn4Sb", "space_group": "R-3m", "property": "electric field gradients and quadrupole couplings", "method": {"name": "r²SCAN", "program": "our DFT code", "known_error": "In our tests on 74 crystals, 83 quadrupole couplings of various elements lay typically 10% from the measured ones, and within 25% four times in five, though small ones can be far off."}, "notes": ["The gradients are for atoms at rest. Vzz is the tensor's principal value of largest size. A coupling is the size of eQVzz/h, for the isotope's tabulated quadrupole moment Q (Stone, IAEA, INDC(NDS)-0833, 2021). A site's number counts its element's sites in the structure's order.", "Spin–orbit coupling is left out, which can move the gradients at and beside Sn and Sb. In our tests it moved some heavy elements' by next to nothing, and Bi's in Bi₂Se₃ by over half.", "The gradient at Pd is what is left of large parts that cancel. In our repeats of gradients over 0.3 × 10²¹ V/m² that passed our other checks, our DFT code's and VASP's sizes differed by over a quarter at 3 of 36 sites of Pd and 12 of 55 of Pt."], "caution": "Some of these results are doubtful; see the notes after them.", "values": {"sites": {"Pd": {"Vzz_1e21_V_per_m2": 1.82, "asymmetry": 0.0, "isotope": "105Pd", "quadrupole_coupling_size_MHz": 29.0, "highest_NQR_line_MHz": 8.71}, "Sn1": {"Vzz_1e21_V_per_m2": 1.88, "asymmetry": 0.0}, "Sn2": {"Vzz_1e21_V_per_m2": 4.32, "asymmetry": 0.0}, "Sb": {"Vzz_1e21_V_per_m2": 13.1, "asymmetry": 0.0, "Vzz_axis": "along c (towards a neighbouring Pd)", "isotope": "121Sb", "quadrupole_coupling_size_MHz": 172, "highest_NQR_line_MHz": 51.7}}}, "structure": {"cell": {"a": 4.524, "c": 28.577}, "sites": [["Pd", "6c", 0, 0, 0.1031], ["Sn", "6c", 0, 0, 0.1998], ["Sn", "6c", 0, 0, 0.3952], ["Sb", "3a", 0, 0, 0]], "relaxed_in": "r²SCAN", "starting_structure": "a calculated one from the Alexandria database"}, "ground_state": {"method": "r²SCAN", "program": "our DFT code", "energy_above_hull_meV_per_atom": 77, "magnetic_order": "none"}, "notes_on_the_results": {"notes": ["By Löwdin's projections, Sb's p orbital along the axis of Vzz holds 1.01 electrons, and the two across it 1.11 each on average. These counts move charge from anions to cations, so they compare only between sites with like neighbours, and to about 0.03 electron. In our tests an imbalance of under 0.2 electron followed the gradient poorly.", "At Pd, Sn1 and Sn2, a coarser mesh of k-points may change the gradient by up to a quarter, or by 0.04 × 10²¹ V/m² where it is small."]}, "run_times": {"this_property": ["Our DFT code, r²SCAN single point with electric field gradients, 2 runs (7 atoms): 9 s (1,372 k-points) and 14 s (2,700 k-points) on 16 vCPUs (AMD EPYC).", "Our DFT code, r²SCAN single point (7 atoms, 578 k-points): 22 s on 4 vCPUs (AMD EPYC).", "Together these used 7.6 vCPU-minutes."]}}